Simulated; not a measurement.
{"formula": "MgTiCoIr", "space_group": "F-43m", "property": "magnetic ground state among collinear orders", "method": {"name": "r²SCAN", "program": "dft", "known_error": "On metals of V to Ni other than oxides and halides in our tests, it told rightly whether a magnet has a net moment or is an antiferromagnet in 82 of 96, made strong magnets' net moments 14% too large on average, and gave moments to 13 of 22 that have no magnetic order. Its competing phases and elements may have used any of our builds. Put on one zero, their energies agreed within 0.13 meV per atom in nine of ten, but about one magnetic run in fifty ended in another state."}, "notes": ["The moments are spins alone, and a site's is that within a sphere whose radius is about 0.4 of its atom's shortest bond.", "The values with spin–orbit coupling rest on a further run, with no atom moved and the spins started along c. All the others leave it out.", "r²SCAN puts the magnetic metals Cr, Fe and Co too low in energy beside many of their compounds, so one that has been made can seem unstable, most of all where that element is among its competing phases.", "Plain r²SCAN's moments in the antiferromagnetic metals that we tested were about right where the measured ones are large, but 1 to 2 μB too high where those are about 2 μB or less. Plain r²SCAN also gives moments, small or large, to many metals that have no magnetic order."], "caution": "Some of these results are doubtful; see the notes after them.", "structure": {"cell": {"a": 6.07}, "sites": [["Mg", "4a", 0, 0, 0], ["Ti", "4b", 0.5, 0.5, 0.5], ["Co", "4c", 0.25, 0.25, 0.25], ["Ir", "4d", 0.75, 0.75, 0.75]], "relaxed_in": "r²SCAN", "starting_structure": "a calculated one from the Alexandria database"}, "values": {"magnetic_order": "antiferromagnetic", "kind_of_order_is_decided_in_this_method": true, "net_moment_μB_per_formula_unit": 0.0, "site_moments_μB": {"Co": [1.12, -1.12], "Ir": [0.08, -0.08]}, "with_spin_orbit": {"sizes_of_spin_moments_μB": {"Co": 1.15}}, "without_it_on_the_same_k_points": {"sizes_of_spin_moments_μB": {"Co": 1.14}}, "list_of_orders": [{"order": "the ground state's order (spins opposed in 2/3 of the Co–Co pairs at 4.29 Å)", "energy_meV_per_magnetic_atom": -12.7}, {"order": "spins opposed in 3/4 of the Co–Ti pairs at 2.63 Å and half of the Co–Co pairs at 4.29 Å (0.2 μB on Ti)", "energy_meV_per_magnetic_atom": -9.8}, {"order": "spins opposed in half of the Co–Co pairs at 4.29 Å", "energy_meV_per_magnetic_atom": -2.0}, {"order": "Co opposed to Ti (spins opposed in all of the Co–Ti pairs at 2.63 Å and none of the Co–Co pairs at 4.29 Å) (0.4 μB on Ti)", "energy_meV_per_magnetic_atom": 0}]}, "ground_state": {"method": "r²SCAN", "program": "dft", "energy_above_hull_meV_per_atom": 27}, "notes_on_the_results": {"notes": ["By their coarse meshes of k-points, the list's energies can be several meV off.", "Spins are opposed in 2/3 of the Co–Co pairs at 4.29 Å and in none at 6.07 Å. The spins form alternating (100) layers, 3.0 Å apart.", "This is the lowest state found from nine collinear starts. The list's distances and energies, per Co, are from rougher runs with fewer k-points, on the structure relaxed from parallel spins. With the two compared states relaxed and with the full k-points, this state lies 9.7 meV per Co below the state that parallel spins led to. Some spins of a parallel start turned over by themselves, so there is no relaxed parallel state to compare with. The list leaves out the state without moments, which lies at +50.", "In its magnetic order, a distortion strains the crystal by up to 0.2%, which is averaged out in the structure that is given."]}}